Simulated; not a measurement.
{"formula": "UIr2Si2", "space_group": "P4/nmm", "property": "plasma frequency and Fermi velocity", "method": {"name": "r²SCAN", "program": "The DFT code and BoltzTraP2 26.3.1", "known_error": "In our tests on 28 metals, its plasma frequencies missed the measured ones by 13% in the median and were mostly too high, most of all in the magnets Fe and FeSn, at 1.7 and 2.6 times the measured."}, "notes": ["BoltzTraP2 interpolated the bands from 1241 irreducible k-points. The sums over the Fermi surface are at 300 K, without spin–orbit coupling, averaged over magnetic domains. The plasma frequency is Drude's, unscreened. All electrons are taken to have one mean free path λ, which isn't calculated. Correlations that make electrons heavier are left out.", "In reality an actinide's 5f bands are much changed by spin–orbit coupling and by correlation, which are left out, so these figures are only a rough guide wherever those bands reach the Fermi level.", "These are the figures of the magnetic order that is given, and can change much with that order.", "The remaining notes are on the crystal's structure and ground state.", "A real form can lie above another if it is made at high pressure or temperature. DFT can also misrank two forms, as r²SCAN puts rutile above anatase, and hcp Co above bcc.", "A partly filled 5f shell has several states in r²SCAN, and a calculation can end in one that is up to 0.1 eV per atom above the lowest, with another gap and another ranking of the magnetic orders. In our tests, r²SCAN's volumes for metals with moments on uranium ran from 4% too small to 7% too large.", "DFT can miss strong correlation in the 5f bands of uranium, so the real states at the Fermi level may be quite different.", "r²SCAN can give a metal moments that are too large, or that the real one lacks, and can choose the wrong order."], "caution": "The crystal's structure or ground state is in some doubt; see the notes after the results.", "values": {"plasma_frequency_eV": 2.59, "rms_fermi_velocity_1e5_m_per_s": 2.69, "resistivity_times_mean_free_path_1e-16_ohm_m2": 21.6, "lowest_plasma_frequency_eV": 1.67, "highest_plasma_frequency_eV": 2.94, "resistivity_times_mean_free_path_along_best_axis_1e-16_ohm_m2": 17.7, "resistivity_times_mean_free_path_along_worst_axis_1e-16_ohm_m2": 38.8}, "structure": {"origin_choice": 2, "cell": {"a": 4.138, "c": 9.788}, "sites": [["U", "2c", 0.25, 0.25, 0.2563], ["Ir", "2a", 0.75, 0.25, 0], ["Ir", "2c", 0.25, 0.25, 0.6275], ["Si", "2b", 0.75, 0.25, 0.5], ["Si", "2c", 0.25, 0.25, 0.8687]], "relaxed_in": "r²SCAN", "starting_structure": "a measured one from the Crystallography Open Database"}, "ground_state": {"method": "r²SCAN", "program": "dft", "energy_above_hull_meV_per_atom": 16, "magnetic_order": "antiferromagnetic"}, "notes_on_the_results": {"notes": ["The plasma frequency is 2.94 eV in the ab plane and 1.67 along c, with a root mean square of 2.59. On their own k-mesh, these sums have 0.59 states per eV and atom at the Fermi level.", "The resistivity times λ is 17.7 × 10⁻¹⁶ Ω m² in the ab plane and 38.8 along c, with a harmonic mean of 21.6.", "The remaining notes are on the crystal's structure and ground state.", "The crystal lies 16 meV per atom above another structure of this formula, one from the Materials Project in space group I4/mmm.", "The ground state's moments on uranium are the spins alone, without the orbital moments that spin–orbit coupling brings. The real moments on uranium, and their order, may be quite different, and in many such metals they vanish.", "In its magnetic order, a distortion shifts atoms by up to 0.03 Å, which is averaged out in the structure that is given."]}, "run_times": {"this_property": ["r²SCAN single point with band energies, 11 runs (20 atoms, 288 k-points, spin-polarised): from 2.4 min (bands at 70 k-points) to 4.7 min (bands at 311 k-points) on 16 vCPUs (AMD EPYC), summing to 39 min.", "BoltzTraP2, band interpolation and Boltzmann transport, 4 runs (20 atoms, 28 bands): from 6 s (169 irreducible k-points) to 13 s (1,241 irreducible k-points) on 4 vCPUs (Intel Xeon), summing to 36 s.", "Together these used 10 vCPU-hours."]}}